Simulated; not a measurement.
{"formula": "KLaGeS4", "space_group": "P2_1", "property": "band gap under pressure", "method": {"name": "r²SCAN+rVV10, from cells of slightly less and more volume with the shape and atoms relaxed, at 0 K", "program": "dft", "known_error": "In our tests of r²SCAN on nine mostly stiff crystals without moments, the gap's dE/d ln V was on average 1.0 eV from the measured one and its dE/dP 7 meV per GPa, though a soft crystal's error per GPa can be many times that."}, "notes": ["The remaining notes are on the crystal's structure and ground state.", "The gap in r²SCAN+rVV10 is typically 20 to 30% too narrow, by our tests."], "structure": {"cell": {"a": 6.664, "b": 6.704, "c": 8.609, "beta": 107.6}, "sites": [["K", "2a", 0.2311, 0, 0.4347], ["La", "2a", 0.2674, 0.0132, 0.9451], ["Ge", "2a", 0.2837, 0.4869, 0.1884], ["S", "2a", 0.0865, 0.4844, 0.3496], ["S", "2a", 0.0912, 0.4485, 0.9292], ["S", "2a", 0.481, 0.7438, 0.7661], ["S", "2a", 0.4853, 0.7549, 0.2217]], "relaxed_in": "r²SCAN+rVV10", "starting_structure": "a calculated one from the Materials Project"}, "values": {"gap_slope_with_pressure_meV_per_GPa": -96.5, "gap_slope_with_log_volume_eV": 2.34, "least_direct_gap_slope_with_log_volume_eV": 1.03, "hydrostatic_bulk_modulus_GPa": 24.2}, "ground_state": {"method": "r²SCAN+rVV10", "program": "dft", "energy_above_hull_meV_per_atom": 0, "band_gap_eV": 2.73, "magnetic_order": "none"}, "notes_on_the_results": {"notes": ["With 2% less and more volume (steps of 0.02 in ln V), and the shape and atoms relaxed, the pressure changes by +0.51 and −0.46 GPa, which is a bulk modulus of 24.2 GPa. Each 1% of volume changes a by 0.22%, b by 0.33% and c by 0.40%, and the angles too.", "The r²SCAN+rVV10 gap changes by −48 meV when squeezed and by +45 meV when stretched, so dE/d ln V is 2.34 eV and dE/dP is −96.5 meV per GPa.", "The least direct gap changes by −22 meV when squeezed and by +20 meV when stretched, so its dE/d ln V is 1.03 eV and its dE/dP is −42.7 meV per GPa."]}, "run_times": {"this_property": ["r²SCAN+rVV10 relaxation in a fixed cell, 7 runs (14 atoms, 120 k-points): from 18 s (1 step) to 42 s (5 steps) on 16 vCPUs (AMD EPYC), summing to 3.6 min.", "r²SCAN+rVV10 single point with band energies, 3 runs (14 atoms, 24 k-points, bands at 51 k-points): 14 to 16 s each on 16 vCPUs (AMD EPYC), summing to 44 s.", "Together these used 70 vCPU-minutes."]}}